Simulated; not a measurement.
{"formula": "BaIrF6", "space_group": "R-3", "property": "surface energy and band edges", "of": {"face": "(1 1 -2 0)", "termination": "F, with F at 0.34 Å, F at 1.11 Å and BaIr at 1.46 Å beneath it as cut"}, "method": {"name": "r²SCAN on a slab", "program": "dft", "known_error": "Magnets with a gap are untested, and on ten faces of other crystals ionisation energies were on average 0.8 eV too low in r²SCAN and 0.4 eV off in HSE06, and up to 1.7 and 1.1 too low."}, "notes": ["The slab was started in the crystal's magnetic order, and no other was tried at the face.", "The band edges are the crystal's own, and leave out the face's states in the gap.", "The moments are sizes, for each element's outermost atoms, however deep those lie. Each is within a sphere whose radius is about 0.4 of its atom's shortest bond, so a change in that bond at the face changes the value by that alone.", "The cut breaks 12.8 Ba–F (2.76 to 2.83 Å) bonds per nm², for the two new faces together.", "The slab's atoms weren't shaken in DFT, so any distortion that orders the orbitals at the face may have been missed. In our tests with a U on six faces whose ions have a choice of orbitals, shaking lowered two surface energies, by 12 and 23%.", "The slab is bare and stoichiometric. A learned potential (PET-OMat) chose its cut and starting positions, from which r²SCAN relaxed it, with its middle held. A reconstruction may have been missed.", "The remaining notes are on the crystal's structure and ground state.", "With spin–orbit coupling a gap in r²SCAN is usually too narrow, so it needn't be nearer the real one than the gap without.", "The magnetic orders were compared without spin–orbit coupling, which is strong on Ir, and can change which is lowest.", "r²SCAN can choose the wrong magnetic order, or give one to a crystal that really has none."], "caution": "The crystal's structure or ground state is in some doubt; see the notes after the results.", "values": {"surface_energy_J_per_m2": 0.27, "ionisation_energy_eV": 6.99, "electron_affinity_eV": 6.41, "gap_at_face_eV": 0.22, "filled_surface_states_above_valence_top_eV": 0.36, "tensile_surface_stress_averaged_over_directions_N_per_m": 0.7, "outer_atoms_move_out_from_slab_middle_A": {"F": 0.0}, "moment_within_spheres_of_topmost_atoms_μB": {"Ir": 0.5}, "their_moment_within_spheres_in_the_crystal_μB": {"Ir": 0.51}}, "structure": {"cell": {"a": 7.387, "c": 7.267}, "sites": [["Ba", "3a", 0, 0, 0], ["Ir", "3b", 0, 0, 0.5], ["F", "18f", 0.068, 0.2318, 0.6664]], "relaxed_in": "r²SCAN", "starting_structure": "a measured one from the Crystallography Open Database", "slab": {"atoms": 40, "thickness_A": 18.3, "surface_cell": {"a": 4.98, "b": 6.39, "gamma": 101.6}}}, "ground_state": {"method": "r²SCAN", "program": "dft", "energy_above_hull_meV_per_atom": 0, "magnetic_order": "ferromagnetic", "kind_of_order_is_decided_in_this_method": false}, "notes_on_the_results": {"notes": ["A calculation of the band edges in HSE06 failed, since the slab's spins changed in one of its runs.", "The values leave out spin–orbit coupling, which takes the crystal's gap from 0.58 to 0.46 eV, and can move both band edges.", "The remaining notes are on the crystal's structure and ground state.", "Learned potentials relaxed some other structures of this formula and put them higher, and DFT didn't calculate them, so one may still be lower.", "The magnetic order is undecided, since the lowest states are too close to rank with confidence.", "A distortion to a lower symmetry strains the crystal by up to 2.4% and shifts atoms by up to 0.02 Å, which is averaged out in the structure that is given.", "Without a U, the gap in r²SCAN of a compound with moments on an open d shell can be several times too narrow."]}, "run_times": {"this_property": ["The learned potential PET-OMat, first guess at the structure, which DFT may not use (8 atoms): 8 s on 4 vCPUs (Intel Xeon).", "The learned potential PET-OMat, screening and relaxations of candidate slabs, 3 runs (at most 96 atoms): from 87 s (1 face) to 7.6 min (14 faces) on 16 vCPUs, summing to 11 min.", "r²SCAN relaxation in a fixed cell, 8 runs (spin-polarised, cell with vacuum): from 57 s (24 atoms, 20 k-points, 7 steps) to 8.4 min (96 atoms, 20 k-points, 5 steps) on 16 vCPUs, summing to 29 min.", "r²SCAN single point, 12 runs (spin-polarised): from 15 s (8 atoms, 300 k-points) to 11 min (96 atoms, 40 k-points, cell with vacuum) on 16 vCPUs (AMD EPYC), summing to 34 min.", "r²SCAN single point with band energies, 3 runs (spin-polarised, cell with vacuum): from 2.3 min (40 atoms, 30 k-points, bands at 29 k-points) to 14 min (96 atoms, 40 k-points, bands at 17 k-points) on 16 vCPUs (AMD EPYC), summing to 26 min.", "r²SCAN single point with band energies, 2 runs (8 atoms, bands at 1 k-point, spin-polarised): 13 s (75 k-points) and 26 s (168 k-points) on 4 vCPUs (AMD EPYC).", "HSE06 single point with band energies (8 atoms, 75 k-points, bands at 7 k-points, spin-polarised): 66 s on 16 vCPUs (AMD EPYC).", "HSE06 single point, 2 runs (spin-polarised, cell with vacuum): 21 min (24 atoms, 12 k-points) and 2.0 h (40 atoms, 9 k-points) on 16 vCPUs (AMD EPYC).", "HSE06 single point (64 atoms, 6 k-points, spin-polarised, cell with vacuum): 2.8 h on 32 vCPUs (AMD EPYC).", "HSE06 single point, with its SCF unconverged (40 atoms, 9 k-points, spin-polarised, cell with vacuum): 3.6 min on 16 vCPUs (AMD EPYC).", "Together these used 156 vCPU-hours.", "These runs were for 3 cuts of its faces together."]}}